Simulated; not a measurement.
{"formula": "BaMg2Cl6", "space_group": "P-31m", "property": "Bader charges", "method": {"name": "r²SCAN+rVV10, with Bader's analysis of the density", "program": "our DFT code", "known_error": "In our tests on over 100 crystals, our DFT code's and VASP's mean charges of an element differed by 0.01 e in the median, and by about 0.3 e at most, in perchlorates, where our DFT code's match a calculation with all the electrons."}, "notes": ["A Bader charge is not an oxidation state: in a salt it's usually smaller, and in an alloy it also counts how the atoms share the space.", "Our own script averages the atoms' charges, and gives any maximum of the density on a bond between two like atoms of a non-metal or metalloid to those atoms.", "The remaining notes are on the crystal's structure and ground state.", "The gap of a halide in r²SCAN+rVV10 is typically 25 to 35% too narrow, by our tests."], "structure": {"cell": {"a": 6.508, "c": 6.582}, "sites": [["Ba", "1a", 0, 0, 0], ["Mg", "2d", "1/3", "2/3", 0.5], ["Cl", "6k", 0.3734, 0, 0.2832]], "relaxed_in": "r²SCAN+rVV10", "starting_structure": "a calculated one from the Alexandria database"}, "values": {"mean_charges_e": {"Ba": 1.66, "Mg": 1.74, "Cl": -0.86}, "mean_basin_volumes_Å3": {"Ba": 27.9, "Mg": 5.5, "Cl": 33.3}}, "ground_state": {"method": "r²SCAN+rVV10", "program": "our DFT code", "energy_above_hull_meV_per_atom": 35, "magnetic_order": "none"}, "run_times": {"this_property": ["Our DFT code, r²SCAN+rVV10 single point with Bader charges (9 atoms, 192 k-points): 21 s on 4 vCPUs (Intel Xeon)."]}}